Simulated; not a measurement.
{"material": "amorphous Al₅₇Ta₃₄Si₉ oxide", "family": "amorphous high-κ oxides", "design": {"base": "Al", "second": "Si", "second_percent": 9, "third": "Ta", "third_percent": 34, "fourth": null, "fourth_percent": 0, "nitrogen": 0}, "nominal_atomic_percent": {"Al": 19.76, "O": 65.34, "Si": 3.12, "Ta": 11.79}, "method": "One cell of this glass, which learned potentials quenched from the melt and DFT then relaxed. One cell's values scatter about the glass's. Springs kept the hot anions from pairing. So fast a quench leaves more disorder than a real glass has, and the composition may really crystallise or unmix. VASP then calculated the cells in r²SCAN+rVV10 at one k-point, without spin. A cell counts as relaxed if no force is over 0.15 eV/Å. A learned potential proposes how the ions follow a strain or a field, and directions in which it slides are pinned. That can leave one cell's modulus a fifth too high. The moduli are Voigt's averages, an upper bound. Neighbours are counted within 1.32 times the cation's usual distance to its three nearest anions, and their means are over the cations. The mean bond length averages each kind of bond's median. The formation energy is from the elements' crystals and molecules, whose runs had their own cutoff and k-meshes, with no correction. The electrons' responses are plain r²SCAN's. The spectrum is of independent electrons on a finer mesh, with the empty bands raised by HSE06's shift. Tauc's line is fitted where α is 30,000 to 200,000 per cm, and no gap is given where it ends well below the cells' lowest transitions. The index is at 633 nm, from ε∞ in a finite field, with that spectrum's dispersion.", "check_against_measurements": {"summary": "Against measurements on dense films and bulk glasses of oxides and oxynitrides, this method's mean error, and its root-mean-square error in a change, were: density 1% low and 5% (45 cases); Young's modulus 18% low and 21% (29 cases); index 1% high and 3% (34 cases); dielectric constant κ 3% low and 37% (76 cases); Tauc gap 13% low and 23% (31 cases, and 1 with no value). Over amorphous materials of all sorts, they were 1% high and 2% for 50 bond lengths, and 1% high and 13% for 53 coordination numbers. No formation energy or thermal conductivity was compared.", "properties": {"density": {"bar": "met", "least_change_taken_as_resolved": "12%"}, "Young's modulus": {"bar": "missed, with an error in a change of 21% (23% among films), against a bar of 11% and 64% for predicting no change", "least_change_taken_as_resolved": "26%"}, "refractive index": {"bar": "missed, with an error in a change of 4.1% among films, against a bar of 3.5% and 19% for predicting no change", "least_change_taken_as_resolved": "7%"}, "dielectric constant κ": {"bar": "missed, with an error in a change of 37% (45% among films), against a bar of 15% and 90% for predicting no change", "least_change_taken_as_resolved": "57%"}, "Tauc gap": {"bar": "missed, with an error in a change of 23%, against a bar of 9% and 39% for predicting no change", "least_change_taken_as_resolved": "26%"}, "mean bond length": {"bar": "missed, with an error in a change of 2.7% among films, against a bar of 2% and 22% for predicting no change", "least_change_taken_as_resolved": "4%"}, "mean coordination number": {"bar": "missed, with an error in a change of 13% (15% among films), against a bar of 10% and 69% for predicting no change", "least_change_taken_as_resolved": "17%"}}}, "atoms_in_the_cell": {"Al": 20, "O": 66, "Si": 3, "Ta": 12}, "density_g_per_cm3": 5.303, "youngs_modulus_gpa": 149.263, "mean_coordination": 5.086, "mean_bond_length_angstrom": 1.878, "formation_energy_ev_per_atom": -3.104, "static_dielectric_constant": 10.663, "refractive_index": 1.859, "tauc_gap_ev": 4.907, "bulk_modulus_gpa": 108.1, "shear_modulus_gpa": 58.771, "electronic_dielectric_constant": 3.361, "hse06_gap_between_levels_at_gamma_ev": 4.821, "failures": [], "structure_from_the_learned_potential": {"cubic_cell_side_angstrom": 10.671, "positions_angstrom": {"Al": [[1.363, 7.359, 8.266], [10.129, 1.807, 1.523], [0.269, 6.543, 2.317], [1.911, 8.855, 0.52], [5.941, 9.99, 0.041], [8.842, 4.83, 1.323], [0.619, 4.429, 8.142], [3.426, 5.681, 1.875], [0.829, 6.021, 10.481], [3.322, 0.419, 0.642], [4.829, 1.879, 2.851], [5.382, 7.209, 5.158], [4.647, 8.216, 2.113], [9.836, 0.672, 4.656], [2.483, 7.325, 4.367], [3.472, 5.673, 7.025], [1.911, 3.433, 0.371], [8.537, 3.193, 9.598], [6.795, 9.782, 6.484], [6.819, 1.662, 4.986]], "O": [[10.086, 1.685, 6.065], [2.308, 8.937, 5.01], [5.583, 8.29, 3.763], [9.063, 3.076, 0.821], [5.036, 8.838, 9.699], [7.034, 7.105, 10.322], [0.953, 6.552, 3.985], [5.956, 5.571, 5.177], [1.947, 10.417, 10.328], [5.408, 2.429, 6.095], [5.696, 4.809, 10.202], [8.159, 0.738, 4.1], [3.272, 7.288, 2.838], [7.229, 5.401, 1.643], [6.135, 2.837, 3.853], [2.767, 0.41, 7.256], [1.041, 2.633, 1.633], [3.163, 1.154, 2.229], [9.954, 0.199, 0.678], [7.474, 10.384, 9.987], [8.44, 7.365, 7.813], [3.619, 2.451, 4.113], [1.073, 3.598, 4.131], [1.64, 5.839, 1.416], [2.757, 2.038, 10.331], [10.578, 6.321, 8.873], [8.388, 9.912, 7.437], [6.121, 0.004, 5.142], [0.473, 4.839, 6.413], [9.255, 1.595, 9.253], [4.329, 2.578, 8.542], [4.901, 0.731, 10.583], [2.069, 5.74, 8.023], [10.56, 1.183, 3.136], [5.755, 8.304, 6.567], [5.356, 2.762, 1.429], [10.293, 9.747, 5.347], [1.564, 0.741, 4.952], [1.706, 7.551, 10.047], [8.464, 4.966, 9.945], [0.397, 10.6, 8.218], [4.562, 6.512, 8.162], [3.648, 4.21, 6.204], [3.416, 4.309, 0.575], [5.877, 0.476, 2.743], [9.404, 6.632, 5.252], [4.012, 4.823, 3.292], [3.645, 6.839, 5.624], [9.422, 3.677, 7.949], [8.953, 3.839, 5.263], [0.399, 8.216, 7.013], [8.639, 9.251, 2.385], [4.873, 6.625, 1.181], [9.811, 5.178, 2.811], [6.79, 2.659, 9.311], [5.744, 10.624, 7.736], [9.449, 8.69, 10.308], [9.915, 6.356, 0.713], [7.798, 8.839, 5.145], [1.289, 2.714, 8.101], [0.833, 4.318, 9.996], [0.463, 8.539, 1.666], [2.672, 8.588, 7.743], [7.653, 2.058, 6.672], [3.444, 9.303, 1.269], [6.143, 9.072, 1.545]], "Si": [[6.23, 5.973, 0.534], [9.111, 2.837, 6.569], [9.728, 9.332, 1.214]], "Ta": [[1.831, 1.987, 3.544], [4.853, 4.069, 4.776], [9.254, 8.162, 6.193], [4.519, 8.321, 8.059], [10.439, 4.932, 4.75], [6.935, 9.796, 3.379], [4.867, 3.134, 10.412], [8.761, 6.812, 9.582], [9.102, 10.474, 9.148], [1.855, 1.105, 8.703], [5.838, 1.831, 7.79], [1.451, 9.919, 6.259]]}}, "structure_relaxed_by_dft": {"cubic_cell_side_angstrom": 10.644, "positions_angstrom": {"Al": [[1.374, 7.35, 8.245], [10.096, 1.802, 1.51], [0.26, 6.514, 2.32], [1.938, 8.847, 0.528], [5.942, 9.964, 0.038], [8.804, 4.819, 1.303], [0.621, 4.442, 8.128], [3.413, 5.681, 1.876], [0.825, 6.025, 10.456], [3.33, 0.44, 0.641], [4.81, 1.874, 2.874], [5.387, 7.175, 5.14], [4.638, 8.205, 2.107], [9.832, 0.662, 4.649], [2.482, 7.289, 4.35], [3.507, 5.699, 7.044], [1.906, 3.454, 0.389], [8.505, 3.183, 9.573], [6.782, 9.72, 6.441], [6.804, 1.642, 5.0]], "O": [[10.052, 1.671, 6.065], [2.302, 8.901, 4.98], [5.559, 8.264, 3.743], [9.022, 3.054, 0.812], [4.958, 8.835, 9.732], [6.997, 7.104, 10.265], [0.949, 6.518, 3.979], [5.97, 5.543, 5.155], [1.973, 10.406, 10.288], [5.384, 2.387, 6.116], [5.679, 4.796, 10.149], [8.139, 0.731, 4.114], [3.245, 7.289, 2.81], [7.2, 5.415, 1.633], [6.114, 2.82, 3.876], [2.784, 0.428, 7.197], [1.03, 2.63, 1.631], [3.158, 1.171, 2.227], [9.947, 0.208, 0.632], [7.458, 10.36, 9.926], [8.425, 7.327, 7.773], [3.6, 2.441, 4.139], [1.053, 3.578, 4.135], [1.631, 5.816, 1.413], [2.771, 2.061, 10.337], [10.559, 6.307, 8.85], [8.361, 9.872, 7.393], [6.089, 10.64, 5.129], [0.45, 4.853, 6.41], [9.233, 1.596, 9.2], [4.291, 2.51, 8.528], [4.912, 0.746, 10.546], [2.086, 5.733, 8.017], [10.518, 1.157, 3.106], [5.778, 8.243, 6.529], [5.337, 2.765, 1.449], [10.268, 9.705, 5.33], [1.515, 0.728, 4.934], [1.7, 7.557, 10.024], [8.445, 4.949, 9.945], [0.426, 10.573, 8.186], [4.575, 6.59, 8.148], [3.698, 4.204, 6.277], [3.422, 4.31, 0.594], [5.85, 0.472, 2.731], [9.355, 6.613, 5.191], [3.959, 4.825, 3.313], [3.649, 6.802, 5.594], [9.386, 3.673, 7.942], [8.897, 3.817, 5.266], [0.396, 8.181, 6.992], [8.628, 9.252, 2.348], [4.846, 6.621, 1.166], [9.782, 5.136, 2.79], [6.756, 2.63, 9.291], [5.669, 10.479, 7.715], [9.434, 8.669, 10.264], [9.882, 6.362, 0.717], [7.781, 8.82, 5.091], [1.283, 2.72, 8.09], [0.828, 4.319, 9.979], [0.485, 8.538, 1.655], [2.66, 8.588, 7.704], [7.624, 2.01, 6.701], [3.454, 9.324, 1.293], [6.156, 9.036, 1.529]], "Si": [[6.197, 5.967, 0.511], [9.071, 2.819, 6.573], [9.728, 9.315, 1.186]], "Ta": [[1.815, 1.974, 3.527], [4.83, 4.058, 4.788], [9.234, 8.137, 6.157], [4.533, 8.414, 8.032], [10.39, 4.911, 4.74], [6.927, 9.763, 3.356], [4.849, 3.111, 10.4], [8.732, 6.8, 9.551], [9.106, 10.448, 9.098], [1.903, 1.124, 8.67], [5.809, 1.748, 7.794], [1.461, 9.878, 6.247]]}}, "run_times": ["melt and quench on the learned potential PET-MAD-S 1.6 (with VASP's single points, to correct its pressure), 6 runs (98 to 101 atoms): 2,569 to 6,510 s each on 4 vCPUs (AMD EPYC, Intel Xeon).", "r²SCAN+rVV10 relaxation in VASP, 6 runs (98 to 101 atoms): 273 to 1,288 s each on 16 vCPUs (AMD EPYC, Intel Xeon).", "r²SCAN response to a field in VASP, 4 runs (101 atoms): 1,199 to 2,169 s each on 16 vCPUs (AMD EPYC, Intel Xeon).", "r²SCAN+rVV10 force constants in VASP, 4 runs (101 atoms): 598 to 895 s each on 16 vCPUs (AMD EPYC, Intel Xeon).", "r²SCAN+rVV10 elastic constants in VASP, 6 runs (98 to 101 atoms): 575 to 1,509 s each on 16 vCPUs (AMD EPYC, Intel Xeon).", "HSE06 levels in VASP, 4 runs (101 atoms): 143 to 215 s each on 16 vCPUs (AMD EPYC, Intel Xeon).", "r²SCAN optical spectrum in VASP, 4 runs (101 atoms): 482 to 612 s each on 16 vCPUs (AMD EPYC, Intel Xeon)."]}